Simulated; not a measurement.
{"formula": "LiBiF4", "space_group": "I4_1/a", "property": "surface energy and band edges", "of": {"face": "(0 0 1)", "termination": "2 F, with LiBi at 0.90 Å beneath it as cut"}, "method": {"name": "r²SCAN on a slab, with HSE06 for the band edges that are marked so", "program": "dft", "known_error": "In our tests on ten faces, ionisation energies were on average 0.4 eV off in HSE06 and 0.8 in r²SCAN, and up to 1.1 and 1.7 too low (MgO), and seven faces' affinities 0.3 and 0.4 eV off on average, and up to 0.9 and 1.2; the surface energy is untested."}, "notes": ["The band edges are the crystal's own, and leave out the face's states in the gap.", "The cut breaks 14.4 Bi–F (2.40 Å) bonds per nm², for the two new faces together.", "The slab is bare and stoichiometric. A learned potential (PET-OMat) chose its cut and starting positions, from which r²SCAN relaxed it, with its middle held. A reconstruction may have been missed.", "The remaining notes are on the crystal's structure and ground state.", "Without spin–orbit coupling, the gap in r²SCAN of a compound of Pb, Bi or Po can be far wider than the real one, as it is in PbTe and Bi₂Te₃.", "With spin–orbit coupling a gap in r²SCAN is usually too narrow, so it needn't be nearer the real one than the gap without."], "caution": "The crystal's structure or ground state is in some doubt; see the notes after the results.", "values": {"surface_energy_J_per_m2": 0.62, "ionisation_energy_eV": 8.39, "electron_affinity_eV": 2.99, "ionisation_energy_hse06_eV": 9.01, "electron_affinity_hse06_eV": 2.75, "gap_at_face_eV": 5.09, "filled_surface_states_above_valence_top_eV": 0.31, "tensile_surface_stress_averaged_over_directions_N_per_m": 0.6, "outer_atoms_move_out_from_slab_middle_A": {"F": -0.09}}, "structure": {"origin_choice": 2, "cell": {"a": 5.264, "c": 11.239}, "sites": [["Li", "4a", 0, 0.25, 0.125], ["Bi", "4b", 0, 0.25, 0.625], ["F", "16f", 0.158, 0.0243, 0.795]], "relaxed_in": "r²SCAN", "starting_structure": "a measured one from the Crystallography Open Database", "slab": {"atoms": 36, "thickness_A": 16.9, "surface_cell": {"a": 5.26, "b": 5.26, "gamma": 90.0}}}, "ground_state": {"method": "r²SCAN", "program": "dft", "energy_above_hull_meV_per_atom": 0, "magnetic_order": "none"}, "notes_on_the_results": {"notes": ["The values leave out spin–orbit coupling, which takes the crystal's gap from 5.40 to 4.55 eV, and can move both band edges.", "The remaining notes are on the crystal's structure and ground state.", "Learned potentials relaxed some other structures of this formula and put them higher, and DFT didn't calculate them, so one may still be lower."]}, "run_times": {"this_property": ["The learned potential PET-OMat, first guess at the structure, which DFT may not use (12 atoms): 8 s on 4 vCPUs (Intel Xeon).", "The learned potential PET-OMat, screening and relaxations of candidate slabs, 3 runs (at most 128 atoms): from 27 s (1 face) to 5.4 min (12 faces) on 16 vCPUs, summing to 6.8 min.", "r²SCAN relaxation in a fixed cell, 6 runs (cell with vacuum): from 10 s (24 atoms, 16 k-points, 6 steps) to 50 s (60 atoms, 12 k-points, 7 steps) on 16 vCPUs (Intel Xeon), summing to 3.1 min.", "r²SCAN single point, 5 runs (cell with vacuum): from 12 s (36 atoms, 12 k-points) to 25 s (72 atoms, 9 k-points) on 16 vCPUs (Intel Xeon), summing to 90 s.", "r²SCAN single point, 7 runs: from 8 s (12 atoms, 72 k-points) to 23 s (24 atoms, 16 k-points, cell with vacuum) on 4 vCPUs (Intel Xeon), summing to 1.7 min.", "r²SCAN single point with band energies, 3 runs (cell with vacuum): from 29 s (36 atoms, 16 k-points, bands at 38 k-points) to 65 s (72 atoms, 9 k-points, bands at 20 k-points) on 16 vCPUs (Intel Xeon), summing to 2.3 min.", "r²SCAN single point with band energies, 2 runs (12 atoms, bands at 1 k-point): 5 s (32 k-points) and 5 s (4×4×4 k-mesh) on 4 vCPUs (Intel Xeon).", "HSE06 single point with band energies (12 atoms, 32 k-points, bands at 2 k-points): 12 s on 16 vCPUs (Intel Xeon).", "HSE06 single point, 3 runs (cell with vacuum): from 24 s (24 atoms, 9 k-points) to 67 s (36 atoms, 6 k-points) on 16 vCPUs (Intel Xeon), summing to 2.5 min.", "Together these used 4.5 vCPU-hours.", "These runs were for 3 cuts of its faces together."]}}